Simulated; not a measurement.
{"formula": "AuScO2", "space_group": "P6_3/mmc", "property": "relaxed structure and formation energy", "method": {"name": "r²SCAN", "program": "dft", "known_error": "On oxides and halides in our tests, it missed measured formation enthalpies by 0.07 eV per atom and volumes by 1% on average. Its competing phases and elements may have used any of our builds. Put on one zero, their energies agreed within 0.13 meV per atom in nine of ten, but about one magnetic run in fifty ended in another state."}, "notes": ["A learned potential took the relaxation's first steps, and DFT finished it. No distortion of lower symmetry was looked for, except any that an order of spins or orbitals brings, so the crystal may be unstable against one.", "The values with spin–orbit coupling rest on a further run, with no atom moved. All the others leave it out.", "The hull is built from a list of measured and predicted phases of these elements, in the same method. Most of those were relaxed by a learned potential and then loosely by DFT, which in a few left the potential's cell as it was.", "In our tests the cohesive energies of 22 transition metals missed by 0.4 eV per atom on average, and a compound carries its elements' errors in proportion.", "The formation energy is relative to fcc Au, hcp Sc (ferromagnetic in r²SCAN, unlike the real metal; the moments lower that metal by about 40 meV per Sc atom) and O₂ molecules.", "In our tests on compounds of Rh, Ir, Pd, Pt or Au with oxygen or a halogen, the gap in r²SCAN was typically 30 to 50% narrower than HSE06's, which may itself be too wide.", "With spin–orbit coupling a gap in r²SCAN is usually too narrow, so it needn't be nearer the real one than the gap without."], "values": {"formation_energy_eV_per_atom": -2.429, "energy_above_hull_meV_per_atom": 17, "cohesive_energy_eV_per_atom": 5.71, "band_gap_eV": 2.24, "gap_is_direct": false, "least_direct_gap_eV": 2.35, "density_g_per_cm3": 8.24, "volume_Å3_per_atom": 13.8, "magnetic_order": "none", "formation_energy_with_spin_orbit_eV_per_atom": -2.422, "band_gap_with_spin_orbit_eV": 2.11, "least_direct_gap_with_spin_orbit_eV": 2.12, "dimensions_of_bonding": 3, "is_polar": false, "nearest_neighbours_Å": {"Au–O": 2.04, "Sc–O": 2.12}, "neighbours": {"Au": "2 O at 2.04 Å (180° apart)", "Sc": "6 O at 2.12 Å [ScO₆ octahedron, angles 80 to 100°]", "O": "1 Au at 2.04 Å and 3 Sc at 2.12 Å"}, "shortest_distances_of_other_pairs_Å": {"Au–Au": 3.24, "Sc–Sc": 3.24, "Au–Sc": 3.57}, "lowest_mixture_of_other_formulas": [{"formula": "Sc2O3", "space_group": "Ia-3", "share_of_atoms": 0.556, "formation_energy_eV_per_atom": -3.857, "structure_is_from": "the Materials Project"}, {"formula": "Au3ScO6", "space_group": "C2/m", "share_of_atoms": 0.278, "formation_energy_eV_per_atom": -1.09, "structure_is_by_analogy": true}, {"formula": "Au", "share_of_atoms": 0.167}], "energy_above_that_mixture_meV_per_atom": 17}, "structure": {"cell": {"a": 3.236, "c": 12.168}, "sites": [["Au", "2c", "1/3", "2/3", 0.25], ["Sc", "2a", 0, 0, 0], ["O", "4f", "1/3", "2/3", 0.082]], "relaxed_in": "r²SCAN", "before_relaxation": {"source": "a calculated one from the Materials Project", "space_group": "P6_3/mmc", "cell": {"a": 3.245, "c": 12.182}, "sites": [["Au", "2c", "1/3", "2/3", 0.25], ["Sc", "2a", 0, 0, 0], ["O", "4f", "1/3", "2/3", 0.0822]]}}, "notes_on_the_results": {"notes": ["Through its 6 O, Sc shares edges with 6 Sc. That count leaves out Au.", "Another structure of this formula, one built by analogy with a form of AgScO₂, in space group R-3m, is level with the crystal, and has nearly the same volume.", "The relaxed crystal is itself among the listed phases, one from the Materials Project, and the Materials Project or the COD lists a sample in its space group.", "No moments survive from a start with parallel spins.", "The band gap is indirect, from M to Γ. The least direct gap lies at M."]}, "run_times": {"relaxation_and_ground_state": ["The learned potential PET-MAD, first guess at the structure, which DFT may not use (8 atoms): 12 s on 4 vCPUs (AMD EPYC).", "r²SCAN single point, 3 runs (8 atoms): from 6 s (98 k-points, spin-polarised) to 13 s (432 k-points) on 4 vCPUs, summing to 25 s.", "r²SCAN relaxation (8 atoms, 98 k-points, 5 steps): 9 s on 4 vCPUs (Intel Xeon Platinum 8488C).", "r²SCAN single point with band energies, 3 runs (8 atoms, 98 k-points): from 4 s (bands at 10 k-points) to 9 s (bands at 18 k-points) on 4 vCPUs (Intel Xeon), summing to 20 s.", "r²SCAN+SOC single point with band energies, 2 runs (8 atoms, 72 k-points): 11 s (bands at 8 k-points) and 13 s (with a search for the band edges over many further k-points) on 4 vCPUs (Intel Xeon).", "Together these used 6.0 vCPU-minutes."]}}